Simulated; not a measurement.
{"property": "formation energy and charge levels of a defect in a 2D semiconductor or insulator", "host": "monolayer WS₂ (2H)", "formula": "WS2", "defect": "Sn on a site of W beside an adatom of H", "symbol": "Sn_W–H_ad", "series": ["Atoms on a site of W, beside an adatom of H, in monolayer WS₂, with what is put in changing", "Monolayers with Sn on the site of a cation beside H as an adatom, with the host changing"], "method": "Plane-wave PAW DFT in our DFT code, on a free-standing monolayer that repeats only in its plane, with no symmetry and no vibrations. r²SCAN+rVV10 made 107 rough relaxations in a cell of 48 sites at one k-point, from different sites, remade bonds, random moves and net spins, and from the lowest neutral shapes among 120 relaxations in the learned potential PET-MAD and in another. r²SCAN+rVV10 relaxed the lowest few at each charge in the main cell of 108 sites at Γ, and HSE06, which has no dispersion here, relaxed the lowest few of those, and each charge's shape at the next. r²SCAN+rVV10 also tried HSE06's lowest. rev-vdW-DF2 relaxed only r²SCAN+rVV10's lowest, or failing that HSE06's. Each of these three functionals has its own lattice, which is held. Forces were brought under 0.025 eV/Å. The charges from −2 to +2 were tried. The screened hybrid is a single point on HSE06's structure. It is r²SCAN with a share of exact exchange that follows the sheet's calculated screening, from 7% at short range to 100% at long range. Spin–orbit coupling is only in the values that name it, which are single points with any moment along the normal. Each listed charge's lowest state in the main cell was tested by our DFT code's search for lower electronic states. A charged cell is corrected to a lone defect by our own form of the dielectric-slab correction (after Komsa and others, Phys. Rev. X 4, 031044), with r²SCAN+rVV10's static polarisabilities and the far atoms' potentials.", "lab_check_and_known_error": "This kind missed its lab check for levels, sites and ionisation energies, and passed it for the type of doping. The levels were measured by tunnelling in Mo and W dichalcogenides on substrates, while these sheets are free, and are themselves uncertain by 0.1 to 0.35 eV. With spin–orbit shifts added, HSE06's one-electron levels missed 21 measured depths by 0.30 eV on average (14% of the gap, against a mark of 10%), mostly by being shallower, and ordered 87% of clearly different pairs rightly. Its charge transition levels missed 12 by 0.29 eV (15%), the screened hybrid's by 0.27 (14%), and both ordered only 55% rightly. HSE06 had the measured type of doping in 24 of 26 cases, and the site, shape or spin in 10 of 14, some of them measured on thicker crystals, and two hosts' ionisation energies missed by 3% on average. Before doubtful measurements were set aside those were 25 of 29, 10 of 15 and, for three hosts, 6%. No formation energy was checked against a measurement. In r²SCAN+rVV10, and mostly in Mo and W dichalcogenides, a cell about twice as large moved formation energies and levels by 0.02 eV on average (under 1% of the mean energy or gap), though a shallow carrier's can move by 0.2. In that functional VASP repeated 49 formation energies to 0.02 eV on average (0.7% of their mean size), and 99 levels to under 0.01 eV (0.3% of the gap). In 59 cases from across this kind, a search with three times the starts found an HSE06 state that was over 0.1 eV lower (4% of a typical gap) at 10 of 195 charges, by up to 0.85 eV, though at none in a Mo or W dichalcogenide.", "definitions": "A defect counts as named while its guests stay near their sites and no other atom leaves its own by most of a bond. Other defects of the same atoms, such as swaps, weren't searched in full. Charge transition levels are thermodynamic, between the lowest shapes and spins found at each charge, and include the weakly screened energy of charging a sheet in vacuum. Of the band gaps, only the screened hybrid's and G₀W₀'s have that energy too, so a level just beyond another method's edge (a negative depth) can be inside a free sheet's gap. The screened hybrid's depths can be a few tenths of an eV too large, as its gap is mostly wider than G₀W₀'s and lacks spin–orbit coupling. A substrate or a dielectric would narrow the gap, and make donors and acceptors shallower. A carrier spreads over the cell if its mean weight on the outer half of the atoms is over 60% of that on all. A charge that is only such a carrier isn't counted, and a method that doesn't hold a charge has no value for its levels. A defect that is positive at mid-gap acts as a donor, and one that is negative as an acceptor, while a neutral one may still be a deep trap. There two charges are given where a level lies within 0.1 eV, and a neutral defect's spread carrier counts as given up. The screening length is 2π times the in-plane polarisability. One-electron levels are Kohn–Sham eigenvalues above that method's valence band, aligned by the far atoms with no charge correction. They're among the ten bands on either side of the last filled one, less those that spread over the cell. Without spin or spin–orbit coupling each holds two electrons. HSE06's solid reservoirs have r²SCAN+rVV10's cells, which are scaled to its own minimum unless they hold layers, chains or molecules. In a limit that is rich in one of the host's elements, the monolayer sets the other's, and no further compound is considered. A method in which the monolayer is unstable against its elements has no such limits. Heights count from the bent sheet, and nearest atoms are in Å from the defect's middle, with z along the normal. Moments are Hirshfeld's. A small v is a vacancy.", "notes": ["In HSE06 and r²SCAN+rVV10 neutral Sn_W–H_ad is metastable, since the same atoms are lower as another defect, which is described at the end. No barrier between them was calculated, and no other neutral value is of that form.", "Sn_W–H_ad(+1) is counted, in r²SCAN+rVV10 and the runs that start from it, with a net spin of 0 μB.", "Sn_W–H_ad(+1) has another spin within 0.05 eV in HSE06, so its spin is undecided.", "In r²SCAN+rVV10 the level to the charge +2 lies well inside the valence band, and isn't listed.", "In r²SCAN+rVV10 the level to the charge -2 lies well inside the conduction band, and isn't listed."], "host_values": {"lattice_constants_Å": {"HSE06": [3.159], "r²SCAN+rVV10": [3.17], "rev-vdW-DF2": [3.173]}, "bonds_in_HSE06_Å": {"W–S": [2.4]}, "band_gap_eV": {"HSE06": 2.36, "screened hybrid": 2.93, "r²SCAN+rVV10": 1.97, "rev-vdW-DF2": 1.86, "r²SCAN+rVV10 with spin–orbit coupling": 1.71, "G₀W₀ from r²SCAN, on HSE06's structure": 2.7}, "valence_band_from_the_vacuum_eV": {"HSE06": -6.11, "screened hybrid": -6.43, "r²SCAN+rVV10": -5.95, "rev-vdW-DF2": -5.93, "r²SCAN+rVV10 with spin–orbit coupling": -5.72}, "static_screening_length_in_r²SCAN+rVV10_Å": 37.7, "formation_energy_eV_per_formula_unit": {"HSE06": -2.74, "r²SCAN+rVV10": -2.55, "rev-vdW-DF2": -2.49}}, "formation_energy_when_neutral_eV": {"caution": "Some of these results are doubtful; see the notes after them.", "from α-Sn, H₂ gas and bcc W": {"HSE06": 5.89, "r²SCAN+rVV10": 5.52, "rev-vdW-DF2": 5.57}, "on the two limits": "They are lower bounds, since a guest's own compounds with the host's elements may form first, which can raise them by several eV.", "W-rich, with Sn from α-Sn and H from H₂ gas": {"HSE06": 5.89, "r²SCAN+rVV10": 5.52, "rev-vdW-DF2": 5.57}, "S-rich, with Sn from α-Sn and H from H₂ gas": {"HSE06": 3.15, "r²SCAN+rVV10": 2.97, "rev-vdW-DF2": 3.08}, "notes_on_the_results": {"caution": ["At the charge 0 the same atoms were 0.1 eV lower as another defect, in HSE06, which isn't counted."]}}, "energy_to_part_it_into_its_two_neutral_defects_eV": {"HSE06": 1.78, "r²SCAN+rVV10": 1.67, "rev-vdW-DF2": 1.69}, "charge_with_the_Fermi_level_at_mid_gap": {"HSE06": "0 or -1", "screened hybrid": "0 or -1", "r²SCAN+rVV10": "0 or -1", "rev-vdW-DF2": "0 or -1"}, "charges_stable_within_the_gap": {"HSE06": [1, 0, -1], "screened hybrid": [1, 0, -1]}, "charge_transition_levels": [{"transition": "(+1/0)", "caution": "Some of these results are doubtful; see the notes after them.", "from_the_vacuum_eV": {"HSE06": -5.76, "screened hybrid": -5.77, "r²SCAN+rVV10": -5.76, "rev-vdW-DF2": -5.87, "r²SCAN+rVV10 with spin–orbit coupling": -5.73}, "above_the_valence_band_eV": {"HSE06": 0.36, "screened hybrid": 0.67, "r²SCAN+rVV10": 0.2, "rev-vdW-DF2": 0.06, "r²SCAN+rVV10 with spin–orbit coupling": -0.01}, "below_the_conduction_band_eV": {"HSE06": 2.0, "screened hybrid": 2.26, "r²SCAN+rVV10": 1.78, "rev-vdW-DF2": 1.81, "r²SCAN+rVV10 with spin–orbit coupling": 1.72}, "notes_on_the_results": {"caution": ["At the charge +1, r²SCAN+rVV10 has another shape or spin than HSE06, and rev-vdW-DF2 starts from that. At the charge 0 the same atoms were 0.1 eV lower as another defect, in HSE06, which isn't counted."]}}, {"transition": "(0/-1)", "caution": "Some of these results are doubtful; see the notes after them.", "from_the_vacuum_eV": {"HSE06": -4.91, "screened hybrid": -4.92, "r²SCAN+rVV10": -4.92, "rev-vdW-DF2": -4.97, "r²SCAN+rVV10 with spin–orbit coupling": -4.89}, "above_the_valence_band_eV": {"HSE06": 1.2, "screened hybrid": 1.51, "r²SCAN+rVV10": 1.03, "rev-vdW-DF2": 0.96, "r²SCAN+rVV10 with spin–orbit coupling": 0.83}, "below_the_conduction_band_eV": {"HSE06": 1.16, "screened hybrid": 1.42, "r²SCAN+rVV10": 0.94, "rev-vdW-DF2": 0.91, "r²SCAN+rVV10 with spin–orbit coupling": 0.88}, "notes_on_the_results": {"caution": ["At the charge 0 the same atoms were 0.1 eV lower as another defect, in HSE06, which isn't counted. At the charge -1 the same atoms were 0.2 eV lower as another defect, in r²SCAN+rVV10's rough search, which isn't counted."]}}], "agreement_of_the_methods": "HSE06, r²SCAN+rVV10 and rev-vdW-DF2 agree on the sign of the formation energy from the elements, and span 0.37 eV, or 6% of the largest. HSE06, screened hybrid, r²SCAN+rVV10 and rev-vdW-DF2 agree on its charge at mid-gap, though a level lies close to there. From the vacuum, the 4 functionals' (+1/0) levels span 0.11 eV, or 5% of HSE06's gap. From the vacuum, the 4 functionals' (0/-1) levels span 0.06 eV, or 3% of HSE06's gap.", "states": [{"charge": 1, "method": "HSE06", "net_spin_μB": 2, "structure": "One Sn lies 0.32 Å along the normal and 0.41 Å sideways from a site of W, with 5 S at 2.43 (×2) and 2.50 (×3) Å and 4 W at 2.92 (×2) and 3.33 (×2) Å. From it, that site's other neighbours are 1 S at 3.13 Å. One H lies 1.16 Å beyond the sheet's outer plane of atoms, leaning from its nearest atom, with 1 S at 1.35 Å. The Sn and the H are 4.46 Å apart.", "largest_moments_μB": ["W 0.41", "W 0.41", "W 0.26", "W 0.26", "Sn 0.07"], "Bader_charges_e": ["Sn +1.51", "H +0.05"], "one_electron_levels_in_the_gap_eV": {"HSE06": ["0.06: up, filled, 60% on W, 35% on S", "2.09: up, empty, 72% on W, 27% on S", "2.17: up, empty, 50% on S, 36% on W, 12% on Sn", "2.27: up, empty, 49% on W, 47% on S", "0.96: down, empty, 64% on W, 30% on S, 5% on Sn", "1.03: down, empty, 62% on W, 36% on S", "2.26: down, empty, 53% on S, 33% on W, 12% on Sn"], "r²SCAN+rVV10 with spin–orbit coupling": ["0.41 (×2): empty", "1.54 (×2): empty", "1.59 (×2): empty"]}, "charge_correction_eV": 0.82, "nearest_atoms": ["Sn 1.38 0.79 -0.36", "H -1.38 -0.79 2.76", "S -0.68 -0.39 1.68", "S -0.61 -0.35 -1.34", "S 0.98 2.50 1.43", "S 2.65 -0.40 1.43", "S 0.95 2.72 -1.78", "S 2.83 -0.53 -1.78", "S -2.20 -3.14 1.64", "S -3.82 -0.34 1.65", "W 4.28 0.60 -0.11", "W 2.66 3.41 -0.11", "W -2.28 0.58 0.10", "W -0.64 -2.26 0.10", "W -0.61 3.46 -0.05", "W 2.69 -2.25 -0.05", "S 4.24 2.45 -1.66", "S 1.07 -3.08 1.56", "S -2.13 2.47 1.56"], "next_states_found": [{"higher_by_eV": {"HSE06": 0.0}, "net_spin_μB": 0, "structure": "One Sn lies 0.33 Å along the normal and 0.40 Å sideways from a site of W, with 5 S at 2.43 (×2) and 2.50 (×3) Å and 4 W at 2.92 (×2) and 3.34 (×2) Å. From it, that site's other neighbours are 1 S at 3.13 Å. One H lies 1.15 Å beyond the sheet's outer plane of atoms, leaning from its nearest atom, with 1 S at 1.35 Å. The Sn and the H are 4.46 Å apart. Its moments are opposed (a broken-symmetry state), so this isn't a true gap between multiplets."}, {"higher_by_eV": {"HSE06": 0.14}, "net_spin_μB": 2, "structure": "One Sn lies 0.40 Å along the normal and 0.41 Å sideways from a site of W, with 5 S at 2.42 (×2), 2.47 and 2.53 (×2) Å and 4 W at 2.92 (×2) and 3.34 (×2) Å. From it, that site's other neighbours are 1 S at 3.47 Å. One H lies 1.80 Å along the normal and 0.83 Å sideways from a site of W, with 1 S at 1.35 Å. The Sn and the H are 2.57 Å apart."}]}, {"charge": 0, "method": "HSE06", "net_spin_μB": 1, "structure": "One Sn lies 0.30 Å along the normal and 0.39 Å sideways from a site of W, with 5 S at 2.42, 2.44, 2.47 (×2) and 2.51 Å and 4 W at 2.93, 2.95 and 3.33 (×2) Å. From it, that site's other neighbours are 1 S at 3.07 Å. One H lies 1.12 Å beyond the sheet's outer plane of atoms, leaning from its nearest atom, with 1 S at 1.35 Å. The Sn and the H are 4.41 Å apart.", "largest_moments_μB": ["W 0.41", "W 0.27"], "Bader_charges_e": ["Sn +1.54", "H +0.03"], "one_electron_levels_in_the_gap_eV": {"HSE06": ["0.10: up, filled, 64% on W, 34% on S", "0.18: up, filled, 59% on W, 37% on S", "0.47: up, filled, 64% on W, 33% on S", "2.19: up, empty, 65% on W, 33% on S", "2.31: up, empty, 48% on S, 41% on W, 10% on Sn", "0.20: down, filled, 58% on W, 38% on S", "0.47: down, filled, 64% on W, 33% on S", "1.09: down, empty, 63% on W, 34% on S", "2.35: down, empty, 50% on S, 39% on W, 10% on Sn"], "r²SCAN+rVV10 with spin–orbit coupling": ["0.08: filled", "0.31 (×2): filled", "0.50: empty", "1.59: empty", "1.66: empty"]}, "nearest_atoms": ["Sn 1.38 0.78 -0.34", "H -1.38 -0.78 2.72", "S -0.67 -0.35 1.66", "S -0.59 -0.32 -1.35", "S 1.00 2.46 1.44", "S 2.70 -0.40 1.44", "S 0.96 2.69 -1.77", "S 2.86 -0.53 -1.76", "S -3.79 -0.32 1.63", "S -2.19 -3.12 1.64", "W 2.67 3.41 -0.11", "W 4.31 0.59 -0.11", "W -0.63 -2.24 0.08", "W -2.26 0.63 0.08", "W -0.63 3.42 -0.05", "W 2.72 -2.25 -0.05", "S 1.08 -3.06 1.56", "S -2.15 2.49 1.57", "S 4.24 2.45 -1.65"], "next_states_found": [{"higher_by_eV": {"HSE06": 0.14}, "net_spin_μB": 1, "structure": "One Sn lies 0.38 Å along the normal and 0.38 Å sideways from a site of W, with 5 S at 2.41, 2.43, 2.45, 2.50 and 2.54 Å and 4 W at 2.94, 2.96 and 3.33 (×2) Å. From it, that site's other neighbours are 1 S at 3.38 Å. One H lies 1.80 Å along the normal and 0.80 Å sideways from a site of W, with 1 S at 1.36 Å. The Sn and the H are 2.51 Å apart."}]}, {"charge": -1, "method": "HSE06", "net_spin_μB": 0, "structure": "One Sn lies 0.27 Å along the normal and 0.37 Å sideways from a site of W, with 5 S at 2.43 (×2), 2.45 and 2.48 (×2) Å and 4 W at 2.96 (×2) and 3.33 (×2) Å. From it, that site's other neighbours are 1 S at 3.02 Å. One H lies 1.10 Å beyond the sheet's outer plane of atoms, leaning from its nearest atom, with 1 S at 1.35 Å. The Sn and the H are 4.36 Å apart.", "Bader_charges_e": ["Sn +1.58", "H +0.01"], "one_electron_levels_in_the_gap_eV": {"HSE06": ["0.33: filled, 55% on W, 40% on S", "0.57 (×2): filled, 64% on W, 33% on S"], "r²SCAN+rVV10 with spin–orbit coupling": ["0.10 (×2): filled", "0.38 (×2): filled", "0.43 (×2): filled"]}, "charge_correction_eV": 0.74, "nearest_atoms": ["Sn 1.37 0.79 -0.31", "H -1.37 -0.79 2.69", "S -0.62 -0.36 1.65", "S -0.55 -0.32 -1.36", "S 1.01 2.51 1.45", "S 2.68 -0.37 1.45", "S 2.84 -0.50 -1.75", "S 0.98 2.71 -1.75", "S -2.16 -3.10 1.62", "S -3.77 -0.32 1.62", "W 4.31 0.60 -0.10", "W 2.67 3.44 -0.10", "W -0.57 -2.24 0.07", "W -2.23 0.63 0.07", "W 2.67 -2.26 -0.05", "W -0.62 3.45 -0.05", "S 1.09 -3.08 1.56", "S -2.13 2.49 1.56", "S 4.24 2.45 -1.64"], "next_states_found": [{"higher_by_eV": {"HSE06": 0.14}, "net_spin_μB": 0, "structure": "One Sn lies 0.34 Å along the normal and 0.35 Å sideways from a site of W, with 5 S at 2.42 (×3) and 2.51 (×2) Å and 6 W at 2.97 (×2), 3.33 (×2) and 3.60 (×2) Å. From it, that site's other neighbours are 1 S at 3.29 Å. One H lies 1.82 Å along the normal and 0.77 Å sideways from a site of W, with 1 S at 1.36 Å. The Sn and the H are 2.46 Å apart."}]}], "lowest_neutral_shapes_of_the_search": [{"method": "r²SCAN+rVV10, roughly, in the small cell", "above_the_lowest_eV": 0.0, "net_spin_μB": 1, "structure": "One Sn lies 0.25 Å along the normal and 0.36 Å sideways from a site of W, with 5 S at 2.42, 2.44, 2.47 and 2.50 (×2) Å and 4 W at 2.96 (×2) and 3.31 (×2) Å. From it, that site's other neighbours are 1 S at 3.03 Å. One H lies 1.14 Å beyond the sheet's outer plane of atoms, leaning from its nearest atom, with 1 S at 1.35 Å. The Sn and the H are 4.36 Å apart."}, {"method": "r²SCAN+rVV10, roughly, in the small cell", "above_the_lowest_eV": 0.03, "net_spin_μB": 1, "structure": "One Sn lies 0.36 Å along the normal and 0.38 Å sideways from a site of W, with 5 S at 2.42 (×2), 2.45, 2.50 and 2.55 Å and 4 W at 2.95 (×2), 3.32 and 3.34 Å. From it, that site's other neighbours are 1 S at 3.38 Å. One H lies 1.80 Å along the normal and 0.81 Å sideways from a site of W, with 1 S at 1.36 Å. The Sn and the H are 2.50 Å apart."}, {"method": "r²SCAN+rVV10, roughly, in the small cell", "above_the_lowest_eV": 0.95, "net_spin_μB": 1, "structure": "One Sn lies on a site of W, with 6 S at 2.50 (×2), 2.51 (×2), 2.53 and 2.55 Å and 6 W at 3.26 (×3) and 3.28 (×3) Å. One H lies 0.25 Å beyond the sheet's outer plane of atoms, with 1 S at 1.52 Å and 1 W at 1.85 Å. The Sn and the H are 3.76 Å apart."}], "the_same_neutral_atoms_as_another_defect": {"lower_by_eV": {"HSE06": 0.05, "r²SCAN+rVV10": 0.13}, "method": "HSE06", "net_spin_μB": 1, "structure": "One Sn lies 0.18 Å sideways from a site of W, with 6 S at 2.47 (×2), 2.51 (×2) and 2.62 (×2) Å and 6 W at 3.10, 3.14, 3.22, 3.35, 3.37 and 3.45 Å. One H lies in the sheet's middle plane, bridging two atoms, with 2 W at 1.81 Å. The Sn and the H are 2.18 Å apart."}, "run_times": ["r²SCAN+rVV10 single point in our DFT code (48 atoms): 13 s on 4 vCPUs (AMD EPYC).", "r²SCAN+rVV10 rough relaxations of the search, up to eight in turn, in our DFT code, 16 runs (49 atoms): 80 to 1,326 s each on 4 vCPUs (AMD EPYC 9755).", "relaxations with a learned potential, and not DFT (49 atoms): 6 s on one shared H100.", "relaxations with the learned potential PET-MAD, and not DFT (49 atoms): 145 s on 16 vCPUs (AMD EPYC).", "r²SCAN+rVV10 single point in our DFT code, 5 runs (108 to 109 atoms): 25 to 133 s each on 16 vCPUs (AMD EPYC, AMD EPYC 9755, Intel Xeon 6975P-C).", "r²SCAN+rVV10 relaxation in our DFT code, 14 runs (109 atoms): 92 to 289 s each on 16 vCPUs (AMD EPYC 9755, Intel Xeon 6975P-C, Intel Xeon Platinum 8259CL).", "HSE06 single point in our DFT code (108 atoms): 15 s on one H200.", "HSE06 relaxation in our DFT code, 9 runs (109 atoms): 13 to 22 s each on one H100.", "r²SCAN+rVV10 search for a lower electronic state in our DFT code, 5 runs (109 atoms): 335 to 1,155 s each on 16 vCPUs (AMD EPYC 9755, Intel Xeon 6975P-C).", "HSE06 search for a lower electronic state in our DFT code, 4 runs (109 atoms): 37 to 57 s each on one H100.", "screened hybrid single point in our DFT code (108 atoms): 26 s on one H100.", "screened hybrid single point with a search for a lower electronic state in our DFT code, 3 runs (109 atoms): 41 to 111 s each on one H100.", "rev-vdW-DF2 single point in our DFT code (108 atoms): 22 s on 16 vCPUs (AMD EPYC).", "rev-vdW-DF2 relaxation with a search for a lower electronic state in our DFT code, 3 runs (109 atoms): 150 to 340 s each on 16 vCPUs (AMD EPYC 9755, Intel Xeon 6975P-C).", "r²SCAN+rVV10 spin–orbit single point in our DFT code (108 atoms): 12 s on one H200.", "r²SCAN+rVV10 spin–orbit single point with a search for a lower electronic state in our DFT code, 3 runs (109 atoms): 18 to 38 s each on one H100."]}